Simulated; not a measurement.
{"formula": "La2SbTe", "space_group": "P4/mmm", "property": "barrier to an atom's migration", "of": {"atom": "La", "mechanism": "vacancy", "path": "the easiest that leads in all three directions"}, "method": {"name": "r²SCAN+rVV10 in a supercell, on paths from nudged elastic bands in the learned potential PET-MAD", "program": "The DFT code, with UPET 0.3.1 and ASE 3.30 for the paths", "known_error": ""}, "notes": ["The barrier is the least energy, above the lowest form of one isolated vacancy, at which the hops that were found join into one network in three directions. The energy to make the vacancy, its binding to other defects, and zero-point motion are left out.", "The supercell has 64 atoms and repeats every 13.0 Å, with the crystal's lattice held. The vacancy is neutral, since the crystal is a metal.", "The potential's own figures and the size corrections come from structures that the learned potential PET-MAD relaxed and DFT didn't. The potential was trained on r²SCAN.", "Each energy has its own size correction, for the strain between the defect and its periodic copies, which the potential finds in a cell of 320 atoms.", "An element's sites are numbered in the order in which the structure lists them.", "The search follows a limited number of forms and hops, and can miss a lower path.", "Fixed settings of the search for hops, unless a run says otherwise: BFGS relaxes the defect's forms to 0.015 eV/Å or for 150 steps, whichever comes first. Each hop is first relaxed halfway along, in up to 5 of the roomiest ways past the atoms in between. Only hops that may bear on a barrier, and a few more, get a band, by one of those ways. Another way gets one only if its middle lies below that band's top, so a lower way can be missed. A band starts with 5 to 9 images between its ends, and has springs of 1 eV/Å² and the improved tangent. FIRE moves it to 0.3 eV/Å or for 25 steps, and then, with its top image climbing and looser limits for the others, to 0.04 eV/Å or for 80 steps. A band that passes a resting place is split there. A top image that hasn't settled is then moved on its own, by BFGS. A hop is given up if its ends relax to other places, if over 0.12 eV/Å is left on its top image, or if an atom jumps over 2.2 Å between images. In a larger cell BFGS relaxes each form and saddle to 0.01 eV/Å or for 110 steps, with a saddle kept from moving along its unstable mode, or along its band if none is found. It counts as lost there if its fastest atom's distance to one of its 4 nearest neighbours changes by over 0.3 Å. Any band still running 120 minutes into the search is stopped, and so is any relaxation at 180 minutes.", "Fixed settings of the denser bands in PET-MAD: up to 12 hops that still have no saddle, and may decide the easiest path or the barrier that was asked for, get such bands from two starts, and keep the lower. Those have 7 to 35 images between their ends, whatever number the run has set, and springs of 5 eV/Å². FIRE moves them whole for up to 250 steps, and only then do their top images climb, by BFGS. They are given up 220 minutes into the search, and in this potential the search's other two limits on time are 180 minutes longer than usual.", "Fixed settings of DFT's correction of a hop: it takes up to 10 quasi-Newton steps, which start from the potential's force constants and move no atom over 0.2 Å. They end once the next is predicted to change the energy by under 0.02 eV, or 0.06 after the last that is allowed, and that change is added. A saddle whose first forces reach 0.15 eV/Å (rms) is also tested by a step off it, if any step is left.", "The values leave out spin–orbit coupling."], "structure": {"cell": {"a": 4.592, "c": 6.488}, "sites": [["La", "1a", 0, 0, 0], ["La", "1d", 0.5, 0.5, 0.5], ["Sb", "1b", 0, 0, 0.5], ["Te", "1c", 0.5, 0.5, 0]], "relaxed_in": "r²SCAN+rVV10", "starting_structure": "a calculated one from the Alexandria database"}, "values": {"barrier_in_all_three_directions_eV": 3.0, "hops_calculated_in_DFT": [{"between": "La1 and La2", "length_Å": 4.59, "direction": "along ⟨111⟩", "saddle_above_the_lowest_form_eV": 3.0}], "neighbours_of_the_moving_atom": {"at_the_limiting_saddle": "1 Sb at 2.91 Å and 1 Te at 2.97 Å", "nearest_other_atom_there": "Te at 3.68 Å", "nearest_Sb_there_had_they_not_moved": "2.25 Å", "nearest_Sb_when_it_is_on_its_lattice_site": "4 at 3.25 Å"}, "size_correction_in_the_barrier_eV": -0.18, "by_the_learned_potential_alone": {"barrier_in_all_three_directions_eV": 2.91, "energies_along_the_limiting_hop_without_size_correction_eV": [0.0, 0.2, 0.89, 1.91, 2.76, 3.09, 2.84, 2.24, 1.51, 0.96, 0.77], "limiting_hop_bows_by_Å": 0.0}}, "ground_state": {"method": "r²SCAN+rVV10", "program": "dft", "energy_above_hull_meV_per_atom": 0, "magnetic_order": "none"}, "notes_on_the_results": {"notes": ["As the potential relaxes it, without DFT, the vacancy is lowest at La1. It is 0.75 eV higher at La2.", "On the potential's vacancy and saddle, r²SCAN+rVV10 found forces of 0.10 eV/Å (rms). Relaxing them in r²SCAN+rVV10 moved atoms by up to 0.06 Å. That took 1 step for the vacancy and 1 step for the saddle.", "Of 7 candidate hops, the potential has a finished band for 3. The search dropped 4 of the 7 beforehand, for lying over about 5 eV halfway or for sliding to another resting place. With no correction for the cell's size, it has the limiting hop's top at 3.09 eV. The lowest hops that this calculation left to the potential are one from La1 to La1, of 4.59 Å along a, with its top at 2.41 eV; one from La2 to La2, of 4.59 Å along a, at 3.75 eV.", "The easiest path, which crosses the crystal in the ab plane, takes 2.38 eV, by a calculation that rests partly on structures which only the potential relaxed.", "In the supercell the potential has 2.41 eV for the saddle that limits its own easiest path, and on the same structures, with no atom moved, a second potential, PET-OMat, has 2.36 eV."]}, "run_times": {"this_property": ["The learned potential PET-MAD, relaxations and nudged elastic bands for a vacancy's hops, then single points of the smaller cell in PET-OMat (63 atoms, at least 3 paths, minima and saddles relaxed again with 319 atoms): 93 s on 16 vCPUs (AMD EPYC).", "The learned potential PET-MAD, finite-difference Hessian to precondition DFT's steps, 2 runs (63 atoms): 31 to 42 s each on 4 vCPUs.", "r²SCAN+rVV10 single point, 4 runs (63 atoms, 32 k-points): 38 s to 3.3 min each on 16 vCPUs (AMD EPYC), summing to 6.8 min.", "Together these used 2.3 vCPU-hours."]}}